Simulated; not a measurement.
{"formula": "Li2SnGeSe4", "space_group": "Cm", "property": "band gap", "method": {"name": "HSE06, without phonons or spin–orbit coupling, but for the values that name the coupling", "program": "dft", "known_error": "In our tests on 150 semiconductors to which it gave 1 to 4 eV, HSE06 missed the measured gap by 0.3 eV on average, and was up to about 1 eV too narrow in ionic ones."}, "notes": ["HSE06's band edges were sought on its k-mesh, at points where the ground state's bands lie at or near their edges, and where its own levels pointed to a narrower gap. So a place that symmetry doesn't fix is usually taken from those bands, and is only rough.", "The change that spin–orbit coupling makes to the gap is from HSE06 made self-consistent with it.", "In our tests on 16 gaps under 4 eV, HSE06 with the coupling was 0.2 eV narrower than measured on average, and it can be 1 eV narrower in an ionic crystal.", "Coordinates of k are in the reciprocal axes of the conventional cell."], "values": {"band_gap_eV": 2.09, "gap_type": "indirect", "valence_top_at": "zone-boundary point k = (0.5, 0.5, 0)", "conduction_bottom_at": "near k = (0.56, 0, −0.6)", "least_direct_gap_eV": 2.27, "least_direct_gap_at": "near k = (1, 0.3, −0.5)", "band_gap_with_spin_orbit_eV": 2.02, "least_direct_gap_with_spin_orbit_eV": 2.11}, "structure": {"cell": {"a": 8.382, "b": 9.648, "c": 6.224, "beta": 129.66}, "sites": [["Li", "4b", 0, 0.2472, 0], ["Sn", "2a", 0.0498, 0, 0.5441], ["Ge", "2a", 0.4848, 0, 0.4731], ["Se", "2a", 0.1339, 0, 0.0564], ["Se", "2a", 0.4811, 0, 0.8512], ["Se", "4b", 0.154, 0.2975, 0.5051]], "relaxed_in": "r²SCAN+rVV10", "starting_structure": "a calculated one from the Open Quantum Materials Database"}, "ground_state": {"method": "r²SCAN+rVV10", "program": "dft", "energy_above_hull_meV_per_atom": 14, "band_gap_eV": 1.69, "band_gap_with_spin_orbit_eV": 1.64, "magnetic_order": "none"}, "run_times": {"this_property": ["HSE06 single point with band energies, 2 runs (8 atoms): 9 s (3×3×3 k-mesh, bands at 4 k-points) and 37 s (60 k-points, bands at 10 k-points) on 16 vCPUs (AMD EPYC).", "HSE06+SOC single point with band energies (8 atoms, 3×3×3 k-mesh, bands at 4 k-points): 72 s on 16 vCPUs (AMD EPYC).", "Together these used 31 vCPU-minutes."]}}